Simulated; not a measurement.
{"formula": "MgNiRhAl", "space_group": "F-43m", "property": "optical response and colour of a metal", "method": {"name": "r²SCAN", "program": "dft", "known_error": "In our tests on 21 metals, its reflectance near 633 nm missed the measured one by 4 percentage points in the median, but by 19 to 28 in copper, TiN and AuAl₂, and in an earlier test by 38 in VN."}, "notes": ["The spectrum is that of independent particles, without local fields or spin–orbit coupling. The free electrons' damping isn't calculated, but taken as 0.1 eV. The transitions between bands are smeared by 0.1 eV, and their lifetimes, which would smooth peaks and dips, are left out.", "A reflectance is a flat surface's at normal incidence, and the colour is that of its mirror reflection in daylight. They and ε are means over polarisations. The film is free-standing and has that mean ε, and the sunlight is AM1.5G. The sphere is far smaller than the wavelength, and a value for a range is a mean over photon energy.", "The lowest plasmon is taken as the first energy at which ε₁ rises through zero with an ε₂ under 2, or under 5 if that zero is sharp. The strongest peak of energy loss can lie far higher. Over 8 eV ε₁ often grazes zero, so the plasmon can be many eV wide, and another zero could have counted. Its energy hasn't been tested against measurement."], "values": {"unscreened_plasma_energy_of_free_electrons_eV": 5.38, "lowest_plasmon_eV": 17.02, "interband_onset_eV": null, "reflectance_percent": {"450 nm": 49, "550 nm": 53, "633 nm": 56, "650 nm": 57}, "permittivity_at_633_nm": {"ε1": -4.7, "ε2": 15}, "interband_ε2": {"0.5 eV": 46, "0.75 eV": 26, "1 eV": 22, "1.25 eV": 20, "1.5 eV": 18, "2 eV": 14, "3 eV": 8.5, "5 eV": 7.9}, "plasmonic_quality_−ε1/ε2_at_633_nm": 0.31, "colour_CIELAB": {"L*": 78, "a*": 2, "b*": 6, "C*": 6}, "sunlight_absorbed_by_an_opaque_piece_percent": 40, "daylight_through_a_10_nm_film_percent": 33, "absorption_of_a_small_sphere_in_water_um2_per_um3": {"400 to 700 nm": 23, "700 to 1350 nm": 6.6}, "mean_interband_ε2_from_800_to_2500_nm": 24}, "structure": {"cell": {"a": 5.954}, "sites": [["Mg", "4a", 0, 0, 0], ["Ni", "4c", 0.25, 0.25, 0.25], ["Rh", "4d", 0.75, 0.75, 0.75], ["Al", "4b", 0.5, 0.5, 0.5]], "relaxed_in": "r²SCAN", "starting_structure": "a calculated one from the Open Quantum Materials Database"}, "ground_state": {"method": "r²SCAN", "program": "dft", "energy_above_hull_meV_per_atom": 34, "magnetic_order": "none"}, "notes_on_the_results": {"notes": ["The mean ε₁ first rises through zero at 3.30 eV, but with an ε₂ of 7.8 that is too damped to count as a plasmon. The lowest zero that is sharp, or has little loss, is the plasmon at 17.02 eV.", "Up to 8 eV, the mean ε₂ of the transitions between bands has a local peak of 8.6 at 4.6 eV. It is already over 1 at 0.3 eV, the lowest energy that is looked at, so no onset is given. A clear window, in which it stays under 1 just above the plasmon, is looked for only where the plasmon lies under 5 eV.", "Between 0.5 and 5 eV, a small sphere of it in water absorbs with its most prominent peak at 4.20 eV, where its cross-section for each volume is 48 μm² per μm³ and ε is 0.70 + 6.8i. By 5 eV that cross-section has risen further, to 59. The sphere's plasmon needs ε₁ near −3.5 and a small ε₂."]}, "run_times": {"this_property": ["r²SCAN single point with independent-particle optics (4 atoms, 10×10×10 k-mesh, 53 bands, k·p interpolation between the k-points): 25 s on 4 vCPUs (AMD EPYC)."]}}